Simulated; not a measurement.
{"formula": "Tm2ZnS4", "space_group": "Pnma", "property": "the gap and the moments in a hybrid functional", "method": {"name": "a hybrid functional, starting from the crystal as relaxed in r²SCAN", "program": "dft", "settings": {"hybrid": "r2SCAN0"}, "run_in": "r²SCAN0", "as_run": ["The DFT code calculated the crystal as relaxed in r²SCAN, with no atom moved, in r²SCAN0, which has 25% exact exchange at every range, with the rest of exchange and correlation from r²SCAN."], "in_general": "Bands and any moments are made self-consistent in the hybrid from the ground state's magnetic order, with atoms held and without spin–orbit coupling. The less a crystal screens, the more exact exchange it needs. In our tests against 125 nonmagnetic solids' measured gaps, HSE06 was mostly nearer where PBE0 gave under 5 eV, which averaged 0.5 too wide. PBE0 was nearer above. Beyond 6.5 eV both fell short. The DFT code gives the levels and the moments, and our own scripts find the band edges among them.", "caveats": ["The 4f electrons of Tm are held in the core, so these bands lack their levels, some of which may really lie inside a gap.", "Our PAW files hold the 4f electrons of Tm in the core, as those of a trivalent ion, so its 4f moments and levels are left out unless a method treats that shell by name."]}, "notes": ["The DFT code calculated the crystal as relaxed in r²SCAN, with no atom moved, in r²SCAN0, which has 25% exact exchange at every range, with the rest of exchange and correlation from r²SCAN.", "The 4f electrons of Tm are held in the core, so these bands lack their levels, some of which may really lie inside a gap."], "values": {"band_gap_by_r²SCAN0_in_eV": 4.32}, "structure": {"cell": {"a": 13.311, "b": 7.748, "c": 6.253}, "sites": [["Tm", "4a", 0, 0, 0], ["Tm", "4c", 0.2345, 0.25, 0.4962], ["Zn", "4c", 0.4084, 0.25, 0.912], ["S", "4c", 0.0707, 0.25, 0.7442], ["S", "4c", 0.4099, 0.25, 0.2761], ["S", "8d", 0.1681, 0.5121, 0.2436]], "relaxed_in": "r²SCAN", "starting_structure": "a measured one from the Crystallography Open Database"}, "notes_on_the_results": {"notes": ["Band gap (r²SCAN0): 4.32 eV, direct, at Γ. r²SCAN's own gap is 2.78 eV, and direct."]}, "run_times": {"this_calculation": ["r²SCAN0 single point with band energies (28 atoms, 18 k-points, bands at 5 k-points): 3.6 min on 32 vCPUs (AMD EPYC)."]}}